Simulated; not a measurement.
{"formula": "SiC", "space_group": "P6_3mc", "property": "point defect", "of": {"defect": "B on Si's site", "site": ["Si", "2b", "1/3", "2/3", 0.75]}, "method": {"name": "DD-RSH-CAM supercell at one k-point, with the atoms relaxed from where r²SCAN left them after a search in PBEsol, and corrected for its size, with r²SCAN's changes of energy in a larger supercell of 304 atoms", "program": "VASP 6.6.1, with our DFT code for the band gap and the permittivities, and pydefect 0.10.1 for the correction", "known_error": "Four deep acceptors' levels were 0.4 to 1.2 eV deeper than measured; those tests had no larger supercell and no relaxation in the hybrid."}, "notes": ["Only the nearest neighbours are listed, so longer bonds may be left out. An element's sites are numbered in the order in which the structure lists them.", "The remaining notes are on the crystal's structure and ground state.", "The gap in r²SCAN is typically 20 to 30% too narrow, by our tests."], "caution": "Some of these results are doubtful; see the notes after them.", "values": {"host_band_gap_eV": 2.89, "stable_charges": [0, -1], "further_charges_may_be_stable": true, "transition_levels": [{"charges": "0/-1", "above_valence_band_eV": 0.76, "below_conduction_band_eV": 2.12}], "capture_of_a_carrier": {"charge_before": 0, "captures": "electron", "zero_phonon_line_eV": 2.12, "relaxation_energy_eV": 1.16, "mean_phonon_energy_meV": 62, "huang_rhys_factor": 18.6, "classical_barrier_to_nonradiative_capture_eV": 0.2, "emission_peak_if_radiative_eV": 0.97, "emission_width_at_300_K_eV": 0.69}}, "measured": ["Measured on SiC (6H, P63mc): defect level above the valence band 300 meV, or 0.3 eV (for B, shallow acceptor).", "Measured on SiC (4H, P63mc): defect level above the valence band 285 meV (for B, acceptor).", "Measured on SiC (phase not stated): defect level above the valence band 0.7 eV (for B, acceptor, optical activation energy, approximate).", "Measured on SiC (6H, P63mc): defect level above the valence band 700 meV (for B, acceptor).", "Measured on SiC (4H, P63mc): defect level above the valence band 0.29 eV (for B, acceptor)."], "structure": {"cell": {"a": 3.079, "c": 20.137}, "sites": [["Si", "2a", 0, 0, 0], ["Si", "2b", "1/3", "2/3", 0.1249], ["Si", "2b", "1/3", "2/3", 0.3751], ["Si", "2b", "1/3", "2/3", 0.75], ["C", "2a", 0, 0, 0.0938], ["C", "2b", "1/3", "2/3", 0.2186], ["C", "2b", "1/3", "2/3", 0.4688], ["C", "2b", "1/3", "2/3", 0.844]], "relaxed_in": "r²SCAN", "starting_structure": "a measured one from the Crystallography Open Database"}, "ground_state": {"method": "r²SCAN", "program": "our DFT code", "energy_above_hull_meV_per_atom": 0, "magnetic_order": "none"}, "notes_on_the_results": {"notes": ["Charges from +1 to −1 were calculated, in a supercell of 144 atoms whose images lie 9.2 Å apart. There, at one mean-value k-point, away from Γ, VASP relaxed 24 defect structures with PBEsol, and then, with r²SCAN, the best at each charge that the defect held. A relaxation stops, often at its first step in the second functional, once it is predicted to gain under 4 meV more in the first or 8 meV in the second, and that gain is counted. One that runs out of steps may have up to 50 meV left. The size correction (after Kumagai and Oba) uses a static permittivity of 9.8 to 10.1 by axis. Each of three sites of Si had its own search through the charges. The numbers here are for the site Si4, on which the defect costs least in r²SCAN, to within 0.05 eV, at a charge of 0. Of the four sites that Si has, only three were calculated.", "VASP then relaxed the perfect cell and three of the defect's structures in DD-RSH-CAM, on the same lattice. The perfect cell's atoms hardly moved. The valence-band top is the perfect cell's highest level, moved by r²SCAN's step from its k-point to the true top, and the gap of 2.9 eV is DD-RSH-CAM's by our DFT code. DD-RSH-CAM's share of exact exchange falls from 100% at short range to 15% at long range, which is the inverse of the crystal's electronic permittivity, and is half way between at 0.3 Å.", "A charge of +1 isn't counted, since its last carriers may belong to the host, and stay near the defect only in so small a cell. But it may be a real state of the defect.", "With r²SCAN, VASP also relaxed the states that are stable or nearly so in a larger supercell, of 304 atoms whose images lie 13.4 Å apart, and corrected them likewise. That changed their energies by +0.03 eV at +1, +0.02 eV at 0 and −0.04 eV at −1. DD-RSH-CAM wasn't run in that cell, and its energies at those charges are given the same changes.", "As the Fermi level rises through the gap, the defect's charge seems to go from +1 to 0, then −1. (+1/0) isn't settled, and came out 0.35 eV above the valence-band top and 2.53 eV below the conduction-band bottom. (0/−1) lies 0.76 eV above the valence-band top and 2.12 eV below the conduction-band bottom.", "Counting from the valence-band top, the study from r²SCAN's energies, in HSE06's gap of 2.7 eV, has (0/−1) at 0.15 eV. That puts (0/−1) 2.51 eV below HSE06's conduction-band bottom. Not all of that study's levels are settled.", "At a charge of −1, it has 4 C at 1.77 Å, where Si had 4 C at 1.89 Å. At a charge of 0, with one unpaired electron and 51% of the atoms' spin on one C, it has 3 C at 1.66 Å, where Si had 4 C at 1.89 Å (of which 1 C is now 2.38 Å away), and lies 0.3 Å off the site. At a charge of +1, it has 3 C at 1.65 Å, where Si had 4 C at 1.89 Å (of which 1 C is now 2.58 Å away), and lies 0.4 Å off the site.", "The defect's own relaxation in DD-RSH-CAM gained 0.41 eV at +1, 0.16 eV at 0 and 0.01 eV at −1.", "At a charge of 0 the defect can capture an electron from the conduction-band bottom, which frees 2.12 eV. The atoms then move, by 1.8 amu^½ Å in mass-weighted distance, and give 1.16 eV to phonons, so the emission peaks at 0.97 eV. Of that relaxation, 0.06 eV is the correction for the cell's size, mostly for the ions' polarisation beyond it. The motion and its forces are only those within the cell. By the forces that set off that motion, the phonons' mean energy is 62 meV, and so the Huang–Rhys factor is 19. That makes the band 0.63 eV wide at half its height in the cold, and 0.69 eV at 300 K. The two states' parabolas cross 0.20 eV up, which is the classical barrier to capture without light. Any error in DD-RSH-CAM's gap passes into these energies. Stiff modes rule the phonons' mean energy, so the Huang–Rhys factor is a lower bound. This hybrid's light wasn't checked against measurement.", "The levels on the other sites are only for information, and are from r²SCAN's energies in the first supercell, counted from HSE06's valence-band top. On Si2 it costs 0.01 eV more in mid-gap, and has (0/−1) at 0.18 eV, though not all of that is settled. On Si3 it costs 0.07 eV more in mid-gap, and has (0/−1) at 0.23 eV, though not all of that is settled.", "The remaining notes are on the crystal's structure and ground state.", "One structure of this formula that might lie lower, SiC (a second form in space group R3m, with 98 atoms in its primitive cell), went uncalculated, so the energy above the hull may be too low."]}, "run_times": {"this_property": ["Our DFT code, r²SCAN DFPT permittivity and Born charges with their ground state (16 atoms, 128 k-points, further k-points of its own for the field's response): 10 s on 16 vCPUs (AMD EPYC).", "Our DFT code, RPA@r²SCAN dielectric matrix at one q-point with its ground state (16 atoms, 9 k-points, 690 empty bands, 150 eV screening cutoff): 20 s on 16 vCPUs (AMD EPYC).", "Our DFT code, DD-RSH-CAM single point (16 atoms, 128 k-points): 38 s on 16 vCPUs (AMD EPYC).", "Our DFT code, r²SCAN single point (16 atoms, 128 k-points): 8 s on 4 vCPUs (AMD EPYC).", "Our DFT code, HSE06 single point (16 atoms, 128 k-points): 29 s on 16 vCPUs (AMD EPYC).", "Our DFT code, r²SCAN single point with band energies (16 atoms, 200 k-points, bands at 4 k-points): 8 s on 4 vCPUs (AMD EPYC).", "Our DFT code, r²SCAN DFPT Γ-point phonons, permittivity and Born charges with their ground state (16 atoms, 128 k-points, further k-points of its own for the field's response): 30 s on 16 vCPUs (AMD EPYC).", "pydefect, finite-size charge corrections, 35 runs: 2 to 5 s each on 4 vCPUs, summing to 1.8 min.", "Its runs, timed or not, include those on the perfect crystal, and the semilocal search for the defect's structures."]}}